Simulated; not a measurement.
{"series": "(CH3)3CNH2* + O* → CH3C(CH2)(CH3)NH2* + OH*, on the clean faces of conductors", "what_changes": "the face", "about": "These values are gathered from the members' own records, and the series may have further members that aren't given here. A pair of members is compared in the methods that have both. The methods disagree on it if two put it in opposite orders, each by more than any stated margin, and it's otherwise too close to tell if one is within that margin. Signs are counted likewise. A percentage is null where the mean size is within the margin. Agreement between methods doesn't show that they're right.", "quantities": [{"quantity": "the reaction's energy, in eV", "methods_and_checks": ["Plane-wave PAW DFT. rev-vdW-DF2 made the structures and vibrations, from starts that learned potentials proposed, and r²SCAN+rVV10, optB88-vdW and RPBE are single points on those structures. optB88-vdW is close kin to rev-vdW-DF2, so their agreement shows little, and RPBE has no dispersion, so it binds large fragments too weakly. A star marks what is adsorbed. Each fragment is alone in its cell on a clean face, where a film that grows is crowded and rough. Energies are electronic, with no zero-point energy unless they say so. Against 9 binding energies of H, O and small molecules on Ru, Rh and Ir, derived from measurements, the mean absolute error was 0.33 eV (29% of the mean size) in rev-vdW-DF2, 0.49 (43%) in r²SCAN+rVV10, 0.33 (29%) in optB88-vdW and 0.29 (25%) in RPBE. In rev-vdW-DF2, all of them were too strong. RPBE's error is mostly that of NH₃ and two alkanes, which it binds too weakly or not at all. In rev-vdW-DF2, 7 differences between them of over 0.2 eV (0.61 on average) were 25% off, and 100% had the right sign. So rev-vdW-DF2 missed our pass mark (0.2 eV and 25%, with differences under 50% off and 85% right in sign). Trends between faces are barely tested. No measured case had a halogen, a precursor or a large ligand, or was on Mo or a compound."], "members": [{"member": "Mo(110)", "rev-vdW-DF2": 0.55, "r²SCAN+rVV10": 0.52, "optB88-vdW": 0.64, "RPBE": 0.86}, {"member": "Ru(0001)", "rev-vdW-DF2": 0.42, "r²SCAN+rVV10": 0.39, "optB88-vdW": 0.54, "RPBE": 0.73}, {"member": "W(110)", "rev-vdW-DF2": 0.62, "r²SCAN+rVV10": 0.57, "optB88-vdW": 0.72, "RPBE": 0.91}], "agreement": {"margin": 0.05, "all methods but RPBE": {"on_each_member's_sign": {"agree": 3, "disagree": 0}, "on_each_pair's_order": {"agree": 2, "disagree": 0, "too_close_to_tell": 1}}, "all methods": {"on_each_member's_sign": {"agree": 3, "disagree": 0}, "on_each_pair's_order": {"agree": 2, "disagree": 0, "too_close_to_tell": 1}}, "r²SCAN+rVV10 against rev-vdW-DF2": {"on_each_member's_sign": {"agree": 3, "disagree": 0}, "on_each_pair's_order": {"agree": 2, "disagree": 0, "too_close_to_tell": 1}, "mean_difference": -0.0367, "mean_absolute_difference_as_percent_of_the_mean_size": 6.9, "mean_absolute_difference_in_changes_between_members_as_percent_of_their_mean_size": 10.0}, "optB88-vdW against rev-vdW-DF2": {"on_each_member's_sign": {"agree": 3, "disagree": 0}, "on_each_pair's_order": {"agree": 3, "disagree": 0}, "mean_difference": 0.103, "mean_absolute_difference_as_percent_of_the_mean_size": 19.5, "mean_absolute_difference_in_changes_between_members_as_percent_of_their_mean_size": 15.0}, "RPBE against rev-vdW-DF2": {"on_each_member's_sign": {"agree": 3, "disagree": 0}, "on_each_pair's_order": {"agree": 2, "disagree": 0, "too_close_to_tell": 1}, "mean_difference": 0.303, "mean_absolute_difference_as_percent_of_the_mean_size": 57.2, "mean_absolute_difference_in_changes_between_members_as_percent_of_their_mean_size": 10.0}}}, {"quantity": "the barrier, as the rise from the reactants to the highest of them, the top and the products, in eV", "methods_and_checks": ["Plane-wave PAW DFT. rev-vdW-DF2 made the structures and vibrations, from starts that learned potentials proposed, and r²SCAN+rVV10, optB88-vdW and RPBE are single points on those structures. optB88-vdW is close kin to rev-vdW-DF2, so their agreement shows little, and RPBE has no dispersion, so it binds large fragments too weakly. A star marks what is adsorbed. Each fragment is alone in its cell on a clean face, where a film that grows is crowded and rough. Energies are electronic, with no zero-point energy unless they say so. Against 15 barriers of small molecules on Ru, Rh, Ir and NiAl, derived from measurements (three are those of functionals that match molecular beams, one of them RPBE), the mean absolute error was 0.41 eV (46% of the mean size) in rev-vdW-DF2, 0.50 (55%) in r²SCAN+rVV10, 0.35 (39%) in optB88-vdW and 0.16 (18%) in RPBE. On average rev-vdW-DF2 put the 7 from the gas 0.56 eV (77%) too low, the 5 splittings on the surface 0.29 eV (31%) too low and the 3 recombinations 0.28 eV (22%) too high. In rev-vdW-DF2, 29 differences between them of over 0.2 eV (0.87 on average) were 58% off, and 86% had the right sign. So rev-vdW-DF2 missed our pass mark (0.2 eV and 25%, with differences under 50% off and 85% right in sign). RPBE met it. Trends between faces are barely tested. No measured case had a halogen, a precursor or a large ligand, or was on Mo or a silicide."], "members": [{"member": "Mo(110)", "rev-vdW-DF2": 1.45, "r²SCAN+rVV10": 1.45, "optB88-vdW": 1.56, "RPBE": 1.75}, {"member": "Ru(0001)", "rev-vdW-DF2": 1.46, "r²SCAN+rVV10": 1.55, "optB88-vdW": 1.57, "RPBE": 1.68}, {"member": "W(110)", "rev-vdW-DF2": 1.44, "r²SCAN+rVV10": 1.48, "optB88-vdW": 1.53, "RPBE": 1.7}], "agreement": {"margin": 0.05, "all methods but RPBE": {"on_each_member's_sign": {"agree": 3, "disagree": 0}, "on_each_pair's_order": {"agree": 0, "disagree": 0, "too_close_to_tell": 3}}, "all methods": {"on_each_member's_sign": {"agree": 3, "disagree": 0}, "on_each_pair's_order": {"agree": 0, "disagree": 1, "too_close_to_tell": 2}}, "r²SCAN+rVV10 against rev-vdW-DF2": {"on_each_member's_sign": {"agree": 3, "disagree": 0}, "on_each_pair's_order": {"agree": 0, "disagree": 0, "too_close_to_tell": 3}, "mean_difference": 0.0433, "mean_absolute_difference_as_percent_of_the_mean_size": 3.0, "mean_absolute_difference_in_changes_between_members_as_percent_of_their_mean_size": null}, "optB88-vdW against rev-vdW-DF2": {"on_each_member's_sign": {"agree": 3, "disagree": 0}, "on_each_pair's_order": {"agree": 0, "disagree": 0, "too_close_to_tell": 3}, "mean_difference": 0.103, "mean_absolute_difference_as_percent_of_the_mean_size": 7.1, "mean_absolute_difference_in_changes_between_members_as_percent_of_their_mean_size": null}, "RPBE against rev-vdW-DF2": {"on_each_member's_sign": {"agree": 3, "disagree": 0}, "on_each_pair's_order": {"agree": 0, "disagree": 0, "too_close_to_tell": 3}, "mean_difference": 0.26, "mean_absolute_difference_as_percent_of_the_mean_size": 17.9, "mean_absolute_difference_in_changes_between_members_as_percent_of_their_mean_size": null}}}]}